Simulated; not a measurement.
{"formula": "FeNi7Rh2", "space_group": "P-1", "property": "electric field gradients and quadrupole couplings", "method": {"name": "r²SCAN", "program": "our DFT code", "known_error": "In our tests on 74 crystals, none a known magnet or with a U, 83 quadrupole couplings lay typically 10% from the measured ones, but small ones can be far off, and in four salts with nearly degenerate d orbitals Fe's Mössbauer splittings were mostly 1.6 to 3 times too large."}, "notes": ["The gradients are for atoms at rest. Vzz is the tensor's principal value of largest size. A coupling is the size of eQVzz/h, for the isotope's tabulated quadrupole moment Q (Stone, IAEA, INDC(NDS)-0833, 2021). A site's number counts its element's sites in the structure's order.", "The gradient at Ni1, Ni2, Ni3 and Ni4 is less sure than the known error says. In our repeats of gradients over 0.3 × 10²¹ V/m² that passed our other checks, our DFT code's and VASP's sizes differed by over a quarter at 17 of 48 sites of Ni and 12 of 44 of Ir, against 4% of all others.", "The gradients are those of the magnetic state, whose order, uneven filling of the orbitals or slight distortion can give a site a gradient or an asymmetry that the structure's symmetry forbids. Where it makes a site's atoms differ, the largest is given. An NQR line leaves out the hyperfine field of that order, which would split it.", "The remaining notes are on the crystal's structure and ground state.", "r²SCAN puts the magnetic metals Cr, Fe and Co too low in energy beside many of their compounds, so one that has been made can seem unstable, most of all where that element is among its competing phases.", "r²SCAN can give a metal moments that are too large, or that the real one lacks, and can choose the wrong order."], "caution": "Some of these results are doubtful; see the notes after them.", "values": {"sites": {"Fe": {"Vzz_1e21_V_per_m2": -2.27, "asymmetry": 0.34}, "Ni1": {"Vzz_1e21_V_per_m2": 1.07, "asymmetry": 0.34, "Vzz_axis": "at 70° to its shortest bond (to Ni)", "isotope": "61Ni", "quadrupole_coupling_size_MHz": 4.19, "highest_NQR_line_MHz": 2.14}, "Ni2": {"Vzz_1e21_V_per_m2": -0.94, "asymmetry": 0.99, "isotope": "61Ni", "quadrupole_coupling_size_MHz": 3.67, "highest_NQR_line_MHz": 2.12}, "Ni3": {"Vzz_1e21_V_per_m2": -0.57, "asymmetry": 0.53, "Vzz_axis": "at 57° to its shortest bond (to Ni)", "isotope": "61Ni", "quadrupole_coupling_size_MHz": 2.23, "highest_NQR_line_MHz": 1.17}, "Ni4": {"Vzz_1e21_V_per_m2": -1.22, "asymmetry": 0.86, "Vzz_axis": "at 88° to its shortest bond (to Ni)", "isotope": "61Ni", "quadrupole_coupling_size_MHz": 4.76, "highest_NQR_line_MHz": 2.66}, "Rh": {"Vzz_1e21_V_per_m2": 1.56, "asymmetry": 0.03}}}, "structure": {"cell": {"a": 4.38, "b": 4.382, "c": 6.687, "alpha": 102.56, "beta": 108.71, "gamma": 99.9}, "sites": [["Fe", "1a", 0, 0, 0], ["Ni", "1g", 0, 0.5, 0.5], ["Ni", "2i", 0.1982, 0.5958, 0.1979], ["Ni", "2i", 0.3966, 0.6971, 0.8973], ["Ni", "2i", 0.4064, 0.2095, 0.3995], ["Rh", "2i", 0.2064, 0.1028, 0.7044]], "relaxed_in": "r²SCAN", "starting_structure": "a calculated one from the Alexandria database"}, "ground_state": {"method": "r²SCAN", "program": "our DFT code", "energy_above_hull_meV_per_atom": 16, "magnetic_order": "ferromagnetic"}, "notes_on_the_results": {"notes": ["By Löwdin's projections, Ni1's d orbitals hold 8.78 electrons, and dxy + dx²−y² − (dxz + dyz)/2 − dz² is +0.03, with z along the axis of Vzz; Ni2's d orbitals hold 8.79 electrons, and dxy + dx²−y² − (dxz + dyz)/2 − dz² is −0.04, with z along the axis of Vzz; Ni4's d orbitals hold 8.77 electrons, and dxy + dx²−y² − (dxz + dyz)/2 − dz² is −0.02, with z along the axis of Vzz. These counts move charge from anions to cations, so they compare only between sites with like neighbours, and to about 0.03 electron. A positive imbalance makes Vzz more positive, but uneven p orbitals, which aren't counted, often outweigh it.", "At Fe and Rh, a coarser mesh of k-points may change the gradient by up to a quarter, or by 0.04 × 10²¹ V/m² where it is small.", "Where the asymmetry is near 1, Vzz's sign and axis say little.", "The remaining notes are on the crystal's structure and ground state.", "The ground state leaves out spin–orbit coupling, which is strong on Rh, and can change or remove the moments, and with them the order and any gap."]}, "run_times": {"this_property": ["Our DFT code, r²SCAN single point with electric field gradients (10 atoms, 3,840 k-points, spin-polarised): 8.4 min on 32 vCPUs (Intel Xeon).", "Our DFT code, r²SCAN single point with electric field gradients (10 atoms, 1,920 k-points, spin-polarised): 9.9 min on 16 vCPUs (Intel Xeon).", "Our DFT code, r²SCAN single point (10 atoms, 847 k-points, spin-polarised): 2.0 min on 16 vCPUs (AMD EPYC).", "Together these used 7.7 vCPU-hours."]}}